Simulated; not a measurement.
{"material": "A free film of rutile (P4₂/mnm) TiO2 with (001) faces, 10 layers of cations thick, in a 2×2 cell, at its crystal's own lattice, with 2 × (O replaced by 2 Cl) on each face of the cell", "series": ["A free film of rutile (P4₂/mnm) TiO2 with (001) faces, 10 layers of cations thick, in a 2×2 cell, at its crystal's own lattice, with both faces ended alike. What changes is the ending."], "method": "Plane-wave PAW DFT in VASP 6.6.1, with static nuclei and a 600 eV cutoff, on a neutral periodic film of Ti40O76Cl8 with 14 Å of vacuum and a dipole correction. It was cut from the crystal's r²SCAN+rVV10 structure (indexed on a cell of 4.584, 4.584 and 2.951 Å at 90.0°, 90.0° and 90.0°), with a face of 9.168 × 9.168 Å at 90.0°. Energies are on a 1×1 k-mesh that is shifted off Γ. Levels are on a 2×2 one with Γ, which can miss a band's edge, and so are HSE06's energies, as differences from r²SCAN+rVV10's. One-shot HSE06 is HSE06's energy and levels on r²SCAN+rVV10's orbitals, without self-consistency. There is no vibrational energy, substrate or electrode. The learned potential PET-MAD, with an electrostatic term of ours, relaxed 519 arrangements of a face on 1 cut of the crystal, with the inside held, and then 46 whole films. It also relaxed 4 starts made from the forms that like films take at another thickness or strain, in a smaller cell or in a like compound. This film comes from such a start. With steps from PET-MAD, r²SCAN+rVV10 relaxed 9 structures, and this is the lowest that keeps the phase. The others ended +0.01, +0.02, +0.06, +0.06, +0.07, +0.08, +0.11 and +0.11 eV from it. No larger cell was searched, and no other phase unless this film or a like one fell into it. Its cations were cut only as they can be in the face's smallest cell. Every atom was free, with no symmetry. The other functionals' values are single points on that structure and on its crystal's. By our own marks, a film keeps its phase if at most a twentieth of its middle layers' bonds break, as few are new, and as vectors they lie within 0.35 Å of the crystal's on average. A bond that moves by over 1.2 Å counts as broken.", "known_errors": ["We have no measured energy for this sort of ending.", "The crystals' ionisation energies in HSE06, one-shot or self-consistent, against 9 from photoemission on oxides and GaN: 7% off on average (our mark is 10%), and 3 are too large in size; the changes between them are 71% off (mark 50%), and 24 of 27 go the right way. This missed our marks.", "A search with twice the effort, from another seed, found a lower form, by over 0.02 J/m², in 3 of 34 films with an ending or moved ions that keep their phase. The largest gain was 0.09 J/m², or 8% of their mean surface energy.", "The records give the forms so found, but a film with no such start may have missed as much.", "In PBEsol, Quantum ESPRESSO's energies for each area differ from VASP's by 1.1% on average, in 82 of our bare films.", "On average over the 83 of our bare TiO2 films that had both, one-shot HSE06 differs from self-consistent HSE06 by 1.2% in the energy for each area, -0.04 eV (-0.4%) in the ionisation energy and +0.40 eV (+10.1%) in the gap.", "All these functionals put the anatase, brookite and α-PbO₂-type crystals under rutile, but calorimetry has the first two 27 and 7 meV per cation over it (Ranade et al., 2002), so comparisons of TiO2's phases are biased against rutile."], "thickness_at_the_crystal's_density_nm": 1.48, "r²SCAN+rVV10_phase": "Of the 144 bonds that its middle has as cut, it has broken 0, and it has made 0 new. As vectors they lie 0.15 Å from the crystal's. The coordination there is 5.7. So it keeps its phase.", "energies": {"about": "The film's energy over that of its crystal and the gases, for the area of its two faces, so it's their mean. The cell takes up 8 HCl and gives off 4 H2O, as free molecules at 0 K.", "surface_energy_J_per_m2": {"r²SCAN+rVV10": 0.967, "r²SCAN": 0.798, "PBEsol": 0.714, "LDA": 0.895, "one-shot HSE06": 0.672, "spread_as_percent_of_the_main_value": 31}, "the_compound's_usual_phase": "rutile (P4₂/mnm)", "the_film's_energy_over_that_phase's_crystal_and_the_gases_meV_per_cation": {"r²SCAN+rVV10": 253.6, "r²SCAN": 209.4, "PBEsol": 187.3, "LDA": 234.8, "one-shot HSE06": 176.3}, "coverage": "2.38 × (O replaced by 2 Cl) per nm²", "energy_of_the_change_from_the_bare_film_eV": {"for": "each (O replaced by 2 Cl)", "r²SCAN+rVV10": -1.843, "r²SCAN": -1.669, "PBEsol": -1.569, "LDA": -1.818, "one-shot HSE06": -1.687, "methods_agree_on_the_sign": "yes"}}, "r²SCAN+rVV10_stress": {"about": "The film's stress beyond its crystal's, as the mean of its two faces. It's positive where a face would shrink, and x is along the cell's first axis.", "surface_stress_N_per_m": {"xx": -0.9, "yy": -1.1, "xy": -0.16}}, "levels_eV": {"the_top's_vacuum_over_the_bottom's": {"r²SCAN+rVV10": -0.02, "r²SCAN": -0.02, "PBEsol": -0.02, "LDA": -0.02}, "about_the_edges": "Against the vacuum beside each face. The film's own edges are its last filled and first empty levels, wherever in the film they lie. The crystal's edges are those of the bulk, placed by the mean potential at the middle layers' cations, so they leave out surface states and confinement.", "the_film's_own_edges": {"r²SCAN+rVV10": {"top": {"ionisation_energy": 8.1, "electron_affinity": 5.74}, "bottom": {"ionisation_energy": 8.12, "electron_affinity": 5.76}, "gap": 2.37}, "one-shot HSE06": {"top": {"ionisation_energy": 8.76, "electron_affinity": 4.83}, "bottom": {"ionisation_energy": 8.78, "electron_affinity": 4.85}, "gap": 3.93}}, "the_crystal's_edges": {"r²SCAN+rVV10": {"top": {"ionisation_energy": 8.05, "electron_affinity": 5.84}, "bottom": {"ionisation_energy": 8.07, "electron_affinity": 5.86}, "gap": 2.22}, "one-shot HSE06": {"top": {"ionisation_energy": 8.73, "electron_affinity": 4.91}, "bottom": {"ionisation_energy": 8.75, "electron_affinity": 4.93}, "gap": 3.82}}, "change_in_the_crystal's_ionisation_energy_from_the_bare_film_as_the_faces'_mean": {"r²SCAN+rVV10": 2.1, "one-shot HSE06": 2.1, "methods_agree_on_the_sign": "yes"}}, "r²SCAN+rVV10_structure": {"about": "Coordinations are Hoppe's effective ones, with their weighted bond lengths. An anion's charge is Bader's, with its hydrogens'. A face's anions are those down to 1.2 Å under its outer layer of cations.", "space_group_within_0.05_A": "P1", "its_cut_leaves_two_like_faces": true, "the_crystal": {"coordination": 6.0, "bond_A": 1.954, "bader_charge_e": 2.37, "anions": ["16 O on 3 cations at 1.95 Å, -1.18 e"]}, "layers_of_cations_from_the_top": {"coordination": [4.2, 4.7, 5.5, 5.6, 5.8, 5.8, 5.6, 5.4, 4.6, 4.3], "bond_A": [1.93, 1.894, 1.935, 1.942, 1.948, 1.946, 1.941, 1.933, 1.885, 1.947], "bader_charge_e": [2.21, 2.3, 2.35, 2.35, 2.36, 2.36, 2.35, 2.34, 2.3, 2.22]}, "spacings_between_them_A": [1.325, 1.616, 1.384, 1.568, 1.4, 1.562, 1.405, 1.586, 1.383], "their_changes_from_the_crystal's_percent": [-10.2, 9.5, -6.2, 6.3, -5.1, 5.9, -4.8, 7.5, -6.3], "each_face's_anions_and_any_foreign_ones_inside": {"top": ["4 Cl on 1 cation at 2.25 Å, -0.59 e", "6 O on 2 cations at 1.83 Å, -1.07 e"], "bottom": ["3 Cl on 1 cation at 2.23 Å, -0.57 e", "1 Cl on 2 cations at 2.49 Å, -0.60 e", "5 O on 2 cations at 1.82 Å, -1.05 e", "1 O on 3 cations at 1.97 Å, -1.21 e"]}, "cell_A": [[9.168, 0.0, 0.0], [0.0, 9.168, 0.0], [0.0, 0.0, 31.5]], "fractional_positions": {"Cl": "0.7453 0.2992 0.7779; 0.7999 0.8035 0.7771; 0.3748 0.6626 0.7538; 0.1347 0.3731 0.7380; 0.6245 0.0913 0.2477; 0.4641 0.4249 0.2342; 0.8611 0.5539 0.2282; 0.0459 0.9520 0.2221", "O": "0.0940 0.8971 0.7137; 0.3963 0.1136 0.7111; 0.8815 0.1020 0.7101; 0.5428 0.3885 0.7097; 0.8922 0.6001 0.7081; 0.5975 0.8942 0.7080; 0.8398 0.3501 0.6667; 0.1559 0.6383 0.6659; 0.6460 0.6495 0.6659; 0.3428 0.8457 0.6645; 0.8468 0.8499 0.6643; 0.6432 0.1543 0.6641; 0.1385 0.1458 0.6613; 0.3376 0.3645 0.6596; 0.8971 0.5981 0.6186; 0.5921 0.9018 0.6182; 0.0937 0.8921 0.6176; 0.8956 0.0934 0.6175; 0.0878 0.3983 0.6169; 0.3939 0.1000 0.6168; 0.4023 0.5978 0.6164; 0.5997 0.3997 0.6148; 0.8429 0.3445 0.5706; 0.6472 0.1497 0.5705; 0.6469 0.6516 0.5704; 0.8421 0.8451 0.5703; 0.3430 0.8458 0.5701; 0.1443 0.1483 0.5699; 0.1485 0.6471 0.5696; 0.3407 0.3482 0.5687; 0.0927 0.8997 0.5237; 0.3959 0.0955 0.5237; 0.8957 0.0960 0.5236; 0.5920 0.8991 0.5236; 0.0904 0.4000 0.5234; 0.8950 0.5954 0.5234; 0.5934 0.4006 0.5223; 0.3969 0.5986 0.5218; 0.6466 0.1492 0.4771; 0.8426 0.8461 0.4766; 0.3420 0.3474 0.4766; 0.8425 0.3453 0.4764; 0.1465 0.1513 0.4760; 0.1449 0.6501 0.4758; 0.6453 0.6505 0.4755; 0.3423 0.8467 0.4753; 0.3973 0.0991 0.4299; 0.0939 0.4023 0.4295; 0.8964 0.5959 0.4293; 0.0917 0.8984 0.4293; 0.8959 0.0931 0.4293; 0.5928 0.9016 0.4293; 0.5916 0.3976 0.4292; 0.3938 0.5960 0.4278; 0.8463 0.3472 0.3841; 0.1425 0.1462 0.3831; 0.6481 0.1522 0.3830; 0.6425 0.6443 0.3824; 0.3402 0.3444 0.3821; 0.8401 0.8445 0.3820; 0.3443 0.8541 0.3813; 0.1432 0.6543 0.3812; 0.3821 0.5974 0.3378; 0.8947 0.5980 0.3354; 0.5915 0.9078 0.3353; 0.0904 0.4004 0.3347; 0.8951 0.0964 0.3346; 0.0976 0.8964 0.3345; 0.4004 0.1104 0.3334; 0.5921 0.3839 0.3305; 0.6367 0.6471 0.2920; 0.8483 0.8587 0.2918; 0.1415 0.1546 0.2916; 0.8248 0.3517 0.2913; 0.1356 0.6364 0.2860; 0.3434 0.8495 0.2854", "Ti": "0.3615 0.3001 0.7131; 0.7502 0.2450 0.7090; 0.7564 0.7604 0.7086; 0.2289 0.7645 0.7050; 0.9969 0.0053 0.6726; 0.4998 0.9956 0.6713; 0.9802 0.5130 0.6664; 0.5172 0.4946 0.6571; 0.2306 0.2388 0.6199; 0.7511 0.2330 0.6157; 0.7361 0.7512 0.6139; 0.2505 0.7438 0.6127; 0.4882 0.0023 0.5747; 0.0012 0.9870 0.5742; 0.9997 0.4923 0.5725; 0.4866 0.4944 0.5651; 0.2429 0.2460 0.5247; 0.7480 0.2512 0.5235; 0.7480 0.7503 0.5205; 0.2388 0.7484 0.5186; 0.4957 0.9934 0.4805; 0.9920 0.5017 0.4787; 0.9882 0.0035 0.4786; 0.4938 0.5027 0.4717; 0.2510 0.2530 0.4314; 0.7336 0.2491 0.4314; 0.7359 0.7376 0.4250; 0.2523 0.7538 0.4234; 0.4956 0.0021 0.3869; 0.9895 0.9869 0.3860; 0.0063 0.5053 0.3859; 0.4854 0.4942 0.3740; 0.7667 0.2518 0.3405; 0.2220 0.2324 0.3377; 0.7490 0.7625 0.3290; 0.2431 0.7371 0.3243; 0.4753 0.9856 0.2948; 0.9887 0.5079 0.2931; 0.0084 0.9947 0.2909; 0.6506 0.4661 0.2772"}}, "run_times": ["a search of the faces with the learned potential PET-MAD, 5 runs (30 to 124 atoms): 91 to 562 s each on 16 vCPUs (AMD EPYC, Intel Xeon).", "relaxations with the learned potential PET-MAD, 3 runs (124 atoms): 77 to 130 s each on 8 vCPUs (AMD EPYC).", "a film's PBEsol single point in Quantum ESPRESSO (30 atoms): 217 s on 16 vCPUs (AMD EPYC).", "a crystal's PBEsol single point in Quantum ESPRESSO (6 atoms): 32 s on 8 vCPUs (AMD EPYC)."]}